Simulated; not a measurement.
{"formula": "GdTmAg2Te4", "space_group": "Cmm2", "property": "band gap", "method": {"name": "HSE06, without phonons or spin–orbit coupling", "program": "our DFT code", "known_error": "In our tests on 80 compounds of Cu or Ag, HSE06 missed the measured gap by 0.35 eV on average, and was usually too narrow."}, "notes": ["Whether the gap is direct is judged in the zone of the magnetic cell, which is twice as large as the crystal's primitive cell and folds its bands.", "Spin–orbit coupling, which is left out, may narrow this gap.", "In our tests on 257 tellurides, it took 0.2 eV off the gap in the median, and up to 0.6.", "Real 4f levels can lie within the gap, and absorb light below it.", "HSE06 with spin–orbit coupling isn't set up here for magnets.", "The remaining notes are on the crystal's structure and ground state.", "Tm is calculated as trivalent, with its 4f electrons held in the core, so their moment and levels are left out. Its PAW file is pslibrary's, regenerated with an added f projector that was set by agreement with VASP.", "Tm's empty 4f level may really lie below the conduction band, and narrow the gap.", "r²SCAN+rVV10 can choose the wrong magnetic order, or give one to a crystal that really has none."], "values": {"band_gap_eV": 1.39, "gap_type": "indirect", "least_direct_gap_eV": 1.42, "band_gap_with_spin_orbit_eV": null}, "structure": {"cell": {"a": 10.039, "b": 10.048, "c": 4.61}, "sites": [["Ag", "4c", 0.25, 0.25, 0], ["Gd", "2a", 0, 0, 0.1954], ["Tm", "2b", 0, 0.5, 0.7971], ["Te", "4d", 0.3007, 0, 0.2837], ["Te", "4e", 0, 0.2063, 0.7077]], "relaxed_in": "r²SCAN+rVV10", "starting_structure": "a calculated one from the Open Quantum Materials Database"}, "ground_state": {"method": "r²SCAN+rVV10", "program": "our DFT code", "energy_above_hull_meV_per_atom": 1, "band_gap_eV": 1.04, "magnetic_order_without_the_4f_moments_of_Tm": "antiferromagnetic"}, "run_times": {"this_property": ["Our DFT code, HSE06 single point with band energies (16 atoms, 18 k-points, bands at 6 k-points, spin-polarised): 7.6 min on 16 vCPUs (AMD EPYC).", "Our DFT code, PBEsol+U single point (16 atoms, 6 k-points, spin-polarised): 12 s on 4 vCPUs (AMD EPYC).", "Our DFT code, HSE06 single point (16 atoms, 18 k-points, spin-polarised): 3.7 min on 16 vCPUs (AMD EPYC).", "Together these used 3.0 vCPU-hours."]}}